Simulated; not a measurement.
{"formula": "Y2Si2O7", "space_group": "P2_1/m", "property": "point defect", "of": {"defect": "Zr on Y's site"}, "method": {"name": "r²SCAN supercell at one k-point, searched from several starting structures in PBEsol, corrected for its size, and set against HSE06's band edges", "program": "VASP 6.6.1, with our DFT code for the band edges and the permittivity, and pydefect 0.10.1 for the correction", "known_error": "Twenty donors' levels were 0.15 eV from measured ones on average, but the seven deeper than 0.1 eV were 0.4 off and the worst 1.4; formation energies were 0.5 eV off for Schottky and Frenkel pairs, nearly all in halides, and a like calculation of neutral oxygen vacancies was 0.8 eV off."}, "notes": ["Charges from +1 to −3 were calculated, in a supercell of 66 atoms whose images lie 9.5 Å apart. There, at one mean-value k-point, away from Γ, VASP relaxed 21 defect structures with PBEsol, and then, with r²SCAN, the best at each charge that the defect held. A relaxation stops, often at its first step in the second functional, once it is predicted to gain under 4 meV more in the first or 8 meV in the second, and that gain is counted. One that runs out of steps may have up to 50 meV left. The size correction (after Kumagai and Oba) uses a static permittivity of 8.8 to 10.1 by axis.", "Where Zr has a partly filled d or f shell, its levels are less sure, since r²SCAN misplaces such a shell.", "The remaining notes are on the crystal's structure and ground state.", "A real form can lie above another if it is made at high pressure or temperature. DFT can also misrank two forms, as r²SCAN puts rutile above anatase, and hcp Co above bcc.", "The gap in r²SCAN is typically 20 to 30% too narrow, by our tests."], "caution": "Some of these results are doubtful; see the notes after them.", "structure": {"cell": {"a": 5.039, "b": 8.074, "c": 7.342, "beta": 108.82}, "sites": [["Y", "4f", 0.2296, 0.0079, 0.2521], ["Si", "2e", 0.1532, 0.25, 0.5732], ["Si", "2e", 0.7131, 0.25, 0.1326], ["O", "2e", 0.4279, 0.25, 0.1856], ["O", "2e", 0.9288, 0.25, 0.6872], ["O", "2e", 0.9897, 0.25, 0.3354], ["O", "4f", 0.2173, 0.5847, 0.9663], ["O", "4f", 0.3305, 0.0805, 0.5934]], "relaxed_in": "r²SCAN", "starting_structure": "a calculated one from the Materials Project"}, "values": {"host_band_gap_eV": 7.07, "stable_charges": [1, 0, -2, -3], "further_charges_may_be_stable": true, "transition_levels": [{"charges": "+1/0", "above_valence_band_eV": 5.31, "below_conduction_band_eV": 1.77}, {"charges": "0/-2", "above_valence_band_eV": 6.08, "below_conduction_band_eV": 0.99}, {"charges": "-2/-3", "above_valence_band_eV": 6.55, "below_conduction_band_eV": 0.52}], "formation_energy_with_fermi_level_at_valence_band_top_eV": {"+1": -3.48, "0": 1.83, "-1": 8.0, "-2": 13.99, "-3": 20.54}, "formation_energy_with_fermi_level_in_mid_gap_eV": 0.06, "growth_for_these_energies": {"favours_the_defect": "most", "chemical_potentials_from_elements_at_0_K_eV": {"Zr": -2.03, "Y": -3.06}, "in_equilibrium_with": ["elemental Si", "solid Y₂SiO₅ from the Materials Project", "solid ZrSiO₄ from the Materials Project"]}, "unpaired_electrons": {"+1": 0, "0": 1, "-2": 1, "-3": 0}, "capture_of_a_carrier": {"charge_before": 0, "captures": "hole", "zero_phonon_line_eV": 5.31, "relaxation_energy_eV": 1.05, "mean_phonon_energy_meV": 79, "huang_rhys_factor": 13.3, "classical_barrier_to_nonradiative_capture_eV": 4.3, "emission_peak_if_radiative_eV": 4.25, "emission_width_at_300_K_eV": 0.71}}, "ground_state": {"method": "r²SCAN", "program": "our DFT code", "energy_above_hull_meV_per_atom": 6, "magnetic_order": "none"}, "notes_on_the_results": {"notes": ["Aligned by the mean electrostatic potential, HSE06's valence-band top lies 0.82 eV below r²SCAN's, and its conduction-band bottom 0.27 eV above r²SCAN's, whose gap is 5.98 eV with the supercell's settings. Unless it is said below, a deep level stays put while those edges move, so its depth changes by that edge's shift.", "The level (0/−2) takes more than one electron at once, but there the charge −1 lies 0.10 eV higher, so near that a negative U isn't shown.", "At a charge of +1, it has 7 O at 2.08 to 2.41 Å, where Y had 7 O at 2.21 to 2.48 Å. At a charge of 0, with one unpaired electron and 93% of the atoms' spin on one Zr, it has 7 O at 2.15 to 2.49 Å, where Y had 7 O at 2.21 to 2.48 Å. At a charge of −2, with one unpaired electron and 70% of the atoms' spin on one Zr, it has 5 O at 2.13 to 2.41 Å, where Y had 7 O at 2.21 to 2.48 Å (of which 2 O are now 3.10 to 3.19 Å away), and lies 0.7 Å off the site, and one O atom has moved 0.8 Å away from the defect's site. At a charge of −3, it has 5 O at 2.11 to 2.51 Å, where Y had 7 O at 2.21 to 2.48 Å (of which 2 O are now 3.09 to 3.39 Å away), and lies 0.8 Å off the site, and 2 O atoms have moved 0.7 to 0.8 Å away from the defect's site.", "At a charge of 0 the defect can capture a hole from the valence-band top, which frees 5.31 eV. The atoms then move, by 1.5 amu^½ Å in mass-weighted distance, and give 1.05 eV to phonons, so the emission peaks at 4.25 eV. Of that relaxation, 0.44 eV is the correction for the cell's size, mostly for the ions' polarisation beyond it. The motion and its forces are only those within the cell. By the forces that set off that motion, the phonons' mean energy is 79 meV, and so the Huang–Rhys factor is 13. That makes the band 0.68 eV wide at half its height in the cold, and 0.71 eV at 300 K. The two states' parabolas cross 4.3 eV up, which is the classical barrier to capture without light. Any error in HSE06's gap passes into these energies. Stiff modes rule the phonons' mean energy, so the Huang–Rhys factor is a lower bound. The hole is taken from its band's edge, though by this method it first traps itself in this crystal, by 1.05 eV, which would lower the zero-phonon line by as much. In our tests in GaN, this method's emission peaks were 0.15 to 0.9 eV too low.", "O₂ is taken as no richer than at 1000 K and 1 bar, and all else is at 0 K. With the Fermi level less than 3.48 eV above the valence-band top, or less than 0.22 eV below the conduction-band bottom, its energy is below zero, so it would form until it had pushed the Fermi level back.", "By this method, the last electron at a charge of −3 is bound hardly more deeply, if at all, than one that traps itself in the perfect crystal, which gains 0.76 eV with its self-interaction avoided. So it may belong or pass to the host, and that charge may not be stable. Only the nearest neighbours are listed, so longer bonds may be left out. HSE06 often makes so wide a gap too narrow, by a few tenths of an eV or, in the widest, by over 2 eV, so levels may lie further from one edge or both than is given, and one just inside the true gap may be missed. The edges' error also passes into the formation energies of charged states, and of those with a shallow or localised carrier.", "The remaining notes are on the crystal's structure and ground state.", "The crystal lies 6 meV per atom above another structure of this formula, a measured one (COD 2013549) in space group C2/m."]}, "run_times": {"this_property": ["Our DFT code, r²SCAN single point (22 atoms, 36 k-points): 6 s on 4 vCPUs (AMD EPYC 9R45).", "Our DFT code, HSE06 single point with band energies (22 atoms, 24 k-points, bands at 1 k-point): 43 s on 16 vCPUs (AMD EPYC).", "Our DFT code, r²SCAN single point with band energies (22 atoms, 72 k-points, bands at 4 k-points): 31 s on 4 vCPUs (Intel Xeon Platinum 8259CL).", "Our DFT code, r²SCAN DFPT Γ-point phonons, permittivity and Born charges with their ground state (22 atoms, 36 k-points, further k-points of its own for the field's response): 3.3 min on 4 vCPUs (Intel Xeon Platinum 8259CL).", "pydefect, finite-size charge corrections, 24 runs: 2 to 3 s each on 4 vCPUs (AMD EPYC), summing to 66 s.", "Its runs, timed or not, include those on the perfect crystal, and any on an element, but not those behind its hull of competing phases."]}}